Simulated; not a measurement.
{"formula": "CsAuTe3", "space_group": "C2/c", "property": "spin–orbit splittings at the band edges", "method": {"name": "r²SCAN with spin–orbit coupling", "program": "dft", "known_error": "In our tests on 11 semiconductors with no atom heavier than tellurium, r²SCAN's split-off energies were typically 5% under the measured ones (in Carrier and Wei, arXiv:cond-mat/0403409), while its gaps are usually too narrow, and its spin splittings have had only one test against measurement (Sakano et al., arXiv:1205.3005)."}, "notes": ["The bands, and so the gap, were made self-consistent with spin–orbit coupling, with no atom moved.", "The crystal has an inversion, which with time reversal keeps every level twofold, so no band's spins are split.", "Coordinates of k are in the reciprocal axes of the conventional cell.", "The remaining notes are on the crystal's structure and ground state.", "Without spin–orbit coupling, a narrow gap in r²SCAN+rVV10 of a compound of Sb, Te, Hg or Tl can be too wide as well as too narrow."], "values": {"r²SCAN_gap_without_the_coupling_eV": 0.88, "r²SCAN_gap_with_the_coupling_eV": 0.85, "valence_top_at": "near k = (0.58, 0, 0.08)", "conduction_bottom_at": "zone-boundary point k = (0, 1, 0)", "valence_spin_splitting_meV": 0, "valence_spin_splitting_coefficient_α_eV_Å": 0, "conduction_spin_splitting_meV": 0, "conduction_spin_splitting_coefficient_α_eV_Å": 0}, "structure": {"cell": {"a": 7.228, "b": 12.937, "c": 8.243, "beta": 103.09}, "sites": [["Cs", "4e", 0, 0.1765, 0.25], ["Au", "4e", 0, 0.451, 0.25], ["Te", "4e", 0, 0.799, 0.25], ["Te", "8f", 0.2324, 0.4319, 0.0506]], "relaxed_in": "r²SCAN+rVV10", "starting_structure": "a calculated one, made by putting other elements into a structure from the Materials Project or the Crystallography Open Database and relaxing it with the learned potential PET-OMat"}, "ground_state": {"method": "r²SCAN+rVV10", "program": "dft", "energy_above_hull_meV_per_atom": 16, "magnetic_order": "none"}, "notes_on_the_results": {"notes": ["Without the coupling, neither edge is a threefold level that lies clear of the other bands, so no split-off energy is given."]}, "run_times": {"this_property": ["r²SCAN single point, 2 runs (10 atoms): 18 s (30 k-points) and 39 s (108 k-points) on 4 vCPUs (Intel Xeon).", "r²SCAN single point with band energies, 2 runs (10 atoms, 30 k-points): 6 s (bands at 59 k-points) and 8 s (bands at 78 k-points) on 16 vCPUs (AMD EPYC).", "r²SCAN single point with band energies, 2 runs (10 atoms, 30 k-points): 27 s (bands at 17 k-points) and 28 s (bands at 34 k-points) on 4 vCPUs (Intel Xeon).", "r²SCAN+SOC single point with band energies (10 atoms, 30 k-points, with a search for the band edges over many further k-points): 20 s on 16 vCPUs (AMD EPYC).", "Together these used 17 vCPU-minutes."]}}